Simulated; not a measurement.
{"formula": "Cu2Ga2Te3S", "space_group": "C2", "property": "point defect", "of": {"defect": "Te vacancy", "site": ["Te", "2a", 0, 0.7312, 0]}, "method": {"name": "r²SCAN+rVV10 supercell at one k-point, searched from several starting structures in PBEsol, corrected for its size, and set against HSE06's band edges", "program": "VASP 6.6.1, with our DFT code for the band edges and the permittivity, and pydefect 0.10.1 for the correction", "known_error": "Seven anion vacancies' levels were 0.6 eV from measured ones on average; formation energies were 0.5 eV off for Schottky and Frenkel pairs, nearly all in halides, and a like calculation of neutral oxygen vacancies was 0.8 eV off."}, "notes": ["Charges from +2 to −2 were calculated, in a supercell of 48 atoms whose images lie 10.9 Å apart. There, at one mean-value k-point, away from Γ, VASP relaxed 14 defect structures with PBEsol, and then, with r²SCAN+rVV10, the best at each charge that the defect held. A relaxation stops, often at its first step in the second functional, once it is predicted to gain under 4 meV more in the first or 8 meV in the second, and that gain is counted. One that runs out of steps may have up to 50 meV left. The size correction (after Kumagai and Oba) uses a static permittivity of 12.4 to 13.4 by axis. Of two sites it is on the one that is lowest at a charge of +2, by 0.35 eV in PBEsol. Its other charges were started only there, and on another site its levels may differ.", "The remaining notes are on the crystal's structure and ground state.", "r²SCAN+rVV10 puts Cu's and Ag's filled d levels too high, so such a compound's gap is typically 0.6 to 1.1 eV too narrow, and can close."], "caution": "Some of these results are doubtful; see the notes after them.", "values": {"host_band_gap_eV": 1.48, "stable_charges": [2, 0, -1, -2], "further_charges_may_be_stable": true, "transition_levels": [{"charges": "+2/0", "above_valence_band_eV": 0.12, "below_conduction_band_eV": 1.36}, {"charges": "0/-1", "above_valence_band_eV": null, "below_conduction_band_eV": null}, {"charges": "-1/-2", "above_valence_band_eV": null, "below_conduction_band_eV": null}], "formation_energy_with_fermi_level_at_valence_band_top_eV": {"+2": 1.81, "+1": 2.55, "0": 2.04, "-1": null, "-2": 4.08}, "formation_energy_with_fermi_level_in_mid_gap_eV": 2.04, "growth_for_these_energies": {"favours_the_defect": "most", "chemical_potentials_from_elements_at_0_K_eV": {"Te": -0.43}, "in_equilibrium_with": ["the phases into which the crystal would decompose, in its place", "solid CuGaTe₂ from the Materials Project", "solid Cu₃Ga from the Materials Project", "solid GaTe from the Materials Project"]}, "opposite_growth": {"chemical_potentials_from_elements_at_0_K_eV": {"Te": 0.0}, "in_equilibrium_with": ["the phases into which the crystal would decompose, in its place", "elemental Te"], "adds_to_formation_energy_eV": 0.43}, "unpaired_electrons": {"+2": 0, "0": 0, "-1": 1, "-2": 0}}, "structure": {"cell": {"a": 12.885, "b": 5.837, "c": 5.816, "beta": 116.17}, "sites": [["Cu", "4c", 0.113, 0, 0.8357], ["Ga", "4c", 0.1194, 0.4545, 0.3866], ["Te", "2a", 0, 0.7312, 0], ["Te", "4c", 0.2495, 0.7221, 0.7656], ["S", "2b", 0, 0.2252, 0.5]], "relaxed_in": "r²SCAN+rVV10", "starting_structure": "a calculated one, made by putting other elements into a structure from the Materials Project or the Crystallography Open Database and relaxing it with the learned potential PET-OMat"}, "ground_state": {"method": "r²SCAN+rVV10", "program": "our DFT code", "energy_above_hull_meV_per_atom": 29, "magnetic_order": "none"}, "notes_on_the_results": {"notes": ["Aligned by the mean electrostatic potential, HSE06's valence-band top lies 0.46 eV below r²SCAN+rVV10's, and its conduction-band bottom 0.20 eV above r²SCAN+rVV10's, whose gap is 0.81 eV with the supercell's settings. These values leave out spin–orbit coupling, which narrows the ground state's gap by 0.09 eV. Unless it is said below, a deep level stays put while those edges move, so its depth changes by that edge's shift.", "The level (+2/0) takes more than one electron at once (negative U), and there the charge +1 lies 0.63 eV higher. It isn't clear whether one of its orbitals shifts with a band edge from r²SCAN to HSE06, which leaves its level (−1/−2) unsettled.", "At a charge of +2, one Ga atom nearby moves 1.0 Å away from the site, and then has 1 S at 2.26 Å and 2 Te at 2.57 Å, while one other Ga atom moves 1.0 Å away from the site. At a charge of 0, its 2 nearest Cu (at first 2.59 Å away) move about 0.45 Å outwards, and its 2 nearest Ga (at first 2.64 Å away) move about 0.55 Å inwards. At a charge of −1, with one unpaired electron and 54% of the atoms' spin on two Ga and two Te, its 2 nearest Cu (at first 2.59 Å away) move about 0.4 Å outwards, and its 2 nearest Ga (at first 2.64 Å away) move about 0.65 Å inwards. At a charge of −2, its 2 nearest Cu (at first 2.59 Å away) move about 0.3 Å outwards, and its 2 nearest Ga (at first 2.64 Å away) move about 0.75 Å inwards.", "These energies put the crystal 29 meV per atom above its competing phases of other formulas, which is within the functional's error, so it is taken as level with them, which narrows the chemical potentials' range or fixes them.", "At a charge of −1 the defect can capture a hole from the valence-band top, which frees 0.96 eV. Its luminescence isn't settled, since its level (0/−1) turns on whether one of its orbitals moves with a band edge, which is in doubt, so these numbers are only for information. The atoms then move, by 4.9 amu^½ Å in mass-weighted distance, and give 0.21 eV to phonons, so the emission peaks at 0.75 eV. Of that relaxation, 0.02 eV is the correction for the cell's size, mostly for the ions' polarisation beyond it. The motion and its forces are only those within the cell. By the forces that set off that motion, the phonons' mean energy is 14 meV, and so the Huang–Rhys factor is 14. That makes the band 0.13 eV wide at half its height in the cold, and 0.25 eV at 300 K. The two states' parabolas cross 0.68 eV up, which is the classical barrier to capture without light. Any error in HSE06's gap passes into these energies.", "That near the valence-band top, and at so high a charge, (+2/0) may not lie in the gap at all, given the error of the correction for the cell's size.", "A separate search, for the crystal's doping limits, found this defect lower, with a formation energy at the valence-band top of 3.74 eV at a charge of −2, though perhaps on another site. So a stable charge or a level may be missing or wrong here.", "These numbers aren't settled, and are only for information. With the Fermi level at the valence-band top, the formation energy came out at 3.00 eV at a charge of −1. Counted from the valence-band top, the runs put the level (0/−1) at 0.96 eV and the level (−1/−2) at 1.08 eV.", "The level (+2/0) lies inside r²SCAN's own valence band, and would leave the gap if it moved with that edge to HSE06's. Only the nearest neighbours are listed, so longer bonds may be left out."]}, "run_times": {"this_property": ["Our DFT code, r²SCAN single point, 2 runs (8 atoms): 10 s (48 k-points) and 20 s (200 k-points) on 4 vCPUs (AMD EPYC).", "Our DFT code, r²SCAN single point with band energies, 2 runs (8 atoms): 8 s (5×5×5 k-mesh, bands at 4 k-points) and 17 s (135 k-points, bands at 179 k-points) on 16 vCPUs.", "Our DFT code, r²SCAN single point with band energies (8 atoms, 135 k-points, bands at 5 k-points): 18 s on 4 vCPUs (AMD EPYC).", "Our DFT code, HSE06 single point with band energies (8 atoms, 75 k-points, bands at 2 k-points): 91 s on 16 vCPUs (AMD EPYC).", "Our DFT code, r²SCAN DFPT Γ-point phonons, permittivity and Born charges with their ground state (8 atoms, 135 k-points, 320-point k-mesh for the density and further k-points of its own for the field's response): 5.6 min on 4 vCPUs (AMD EPYC 9R45).", "pydefect, finite-size charge corrections, 16 runs: 2 s each on 4 vCPUs (Intel Xeon), summing to 32 s.", "Its runs, timed or not, include those on the perfect crystal, and any on an element, but not those behind its hull of competing phases."]}}